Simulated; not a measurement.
{"formula": "Pd2In2O7", "space_group": "Fd-3m", "property": "orbital make-up of the electronic states", "method": {"name": "r²SCAN, with Löwdin's projections of the states", "program": "our DFT code", "known_error": "In our tests on 61 crystals, our DFT code and VASP agreed within 0.05 eV on a centre and 1 point on a share nine times in ten, but another choice of orbitals often changes a share by 10 to 60% of itself, and typically moves a centre by 0.1 eV, or by 0.3 for an early metal's d and 0.7 for a metal's p."}, "notes": ["Our DFT code projects the states on free atoms' orbitals, made orthogonal by Löwdin's method, and our own script averages over energy, so counts and shares are approximate.", "A shell's centre is the mean energy of the middle 80% of its filled states, over all its element's atoms, and its marks are the means around their 10% and 90% points. Its count includes its share of the bonds, so a formally empty shell has one too.", "What a shell has below the lowest energy that is counted, as in the 2s bands of N, O and F, is left out, so its count can be short.", "Energies are from the valence-band top, and states are counted down to −12 eV, or −17 for In 5s. A shell may have gaps between its marks, so its centre is a mean and needn't be a level. Weight in a distant band can pull a mark far out, and the centre too.", "The shares of the highest filled and the lowest empty state are means over any states that are degenerate with them. Those within 0.3 eV can differ, since a flatter band nearby can outweigh that state.", "The rest of the states lies in shells that aren't named, such as most elements' outer s, or in no orbital, as between the atoms. Most metals' empty p shells aren't projected on, so their neighbours' counts and shares take in part of that weight.", "These states are calculated without spin–orbit coupling, which would split In 5p.", "The remaining notes are on the crystal's structure and ground state.", "The gap of an oxide of Zn, Cd, In or tetravalent Sn in r²SCAN is often half the real one."], "values": {"filled_shells": {"Pd 4d": {"electrons_per_atom": 7.8, "centre_eV": -3.46, "lower_mark_eV": -6.4, "upper_mark_eV": -0.6}, "In 5s": {"electrons_per_atom": 0.6, "centre_eV": -4.78, "lower_mark_eV": -6.4, "upper_mark_eV": -1.7}, "In 5p": {"electrons_per_atom": 0.7, "centre_eV": -3.22, "lower_mark_eV": -5.9, "upper_mark_eV": -0.7}, "O 2p": {"electrons_per_atom": 4.8, "centre_eV": -2.87, "lower_mark_eV": -6.0, "upper_mark_eV": -0.5}}, "shares_within_0.3_eV_of_the_valence_band_top_percent": {"O 2p": 73, "Pd 4d": 23, "In 5p": 1, "In 5s": 1, "the rest": 2}, "shares_within_0.3_eV_of_the_conduction_band_bottom_percent": {"O 2p": 46, "Pd 4d": 44, "In 5p": 1, "the rest": 9}, "shares_of_the_highest_filled_state_percent": {"O 2p": 78, "Pd 4d": 20, "the rest": 2}, "shares_of_the_lowest_empty_state_percent": {"O 2p": 47, "Pd 4d": 45, "the rest": 8}}, "structure": {"origin_choice": 2, "cell": {"a": 9.943}, "sites": [["Pd", "16c", 0, 0, 0], ["In", "16d", 0.5, 0.5, 0.5], ["O", "8b", 0.375, 0.375, 0.375], ["O", "48f", 0.3413, 0.125, 0.125]], "relaxed_in": "r²SCAN", "starting_structure": "a calculated one from the Alexandria database"}, "ground_state": {"method": "r²SCAN", "program": "our DFT code", "energy_above_hull_meV_per_atom": 0, "magnetic_order": "none"}, "run_times": {"this_property": ["Our DFT code, r²SCAN single point with density of states (22 atoms, 5×5×5 k-mesh, 10×10×10 k-mesh for the density of states): 12 s on 16 vCPUs (AMD EPYC)."]}}